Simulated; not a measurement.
{"formula": "MnTi4(PO4)6", "space_group": "R-3", "property": "lattice thermal conductivity", "of": {"temperature_K": 300}, "method": {"name": "the phonons' Boltzmann equation with three-phonon, four-phonon and isotope scattering but none by spins, and wave-like tunnelling between branches, on forces from r²SCAN+U", "program": "The DFT code, phono3py 4.13 and FourPhonon 1.3, with our own scripts for the force constants", "known_error": "In our test of r²SCAN near 300 K on 44 crystals that are bonded in three dimensions, it lay typically 13% above single crystals' measured values and 50% above polycrystals', and one in ten was off by a factor of 2. None of those was a metal or a magnet, or held hydrogen."}, "notes": ["The crystal is taken as perfectly ordered, and any mixing of its elements on one kind of site, as in a solid solution, would usually lower the conductivity, and greatly if their masses differ widely.", "The conductivity is a mean over directions, for the perfect lattice as it is at 0 K, whether or not that survives to this temperature.", "The force constants were fitted to the forces in 48 randomly displaced supercells, with Born charges found by perturbation theory with PBEsol+U, on the crystal as relaxed in that, with a U of 3.9 eV on Mn.", "The forces are those of the ferromagnetic state that was calculated, at 0 K. Heat that the spins carry is left out, and so is their scattering of phonons. That scattering would lower the lattice's part, above all where the spins are disordered. In our test at 300 K, MnF₂, MnO and MnTe, and NiO and Fe₂O₃ with a U, came out at 0.7 to 1.4 times their measured conductivities, but Cr₂O₃ at 3.4 times.", "The strongest bonds set the cubic forces' share, which says little of a loosely held atom.", "The carriers' medians are weighted by the heat that each mode carries, and that of the free path needn't be the product of the other two. These medians follow whichever modes still carry the heat, so more scattering can raise them.", "Branches are counted from the lowest at each wavevector.", "The phonons' mesh has 225 wavevectors, and a listed mode's share of the heat is that of all its equivalent wavevectors together. The modes nearest Γ also stand for the longer waves that the mesh misses, so their shares, and those of the lowest frequencies, depend on the mesh. The four-phonon rates are sampled at random, so the lifetime and share of a mode that is scattered mostly that way can be far off.", "Tunnelling between branches is in the conductivity, and is left out of the shares of the heat and of the medians.", "The grains' walls are taken to scatter every phonon. The values by axis within one grain have the bulk crystal's tunnelling.", "An element's sites are numbered in the order in which the structure lists them.", "The heat capacity and the diffusivity too are the vibrations' alone.", "Wavevectors q are in the reciprocal axes of the conventional cell.", "The remaining notes are on the crystal's structure and ground state.", "In our tests on oxides of divalent Mn or Ni, the gap in r²SCAN with a U was mostly too narrow, by up to 1.8 eV.", "r²SCAN+U can choose the wrong magnetic order, or give one to a crystal that really has none."], "caution": "The crystal's structure or ground state is in some doubt; see the notes after the results.", "structure": {"cell": {"a": 8.574, "c": 21.021}, "sites": [["Mn", "3a", 0, 0, 0], ["Ti", "6c", 0, 0, 0.1468], ["Ti", "6c", 0, 0, 0.3658], ["P", "18f", 0.0063, 0.2906, 0.7469], ["O", "18f", 0.0078, 0.1905, 0.8077], ["O", "18f", 0.0217, 0.1963, 0.6884], ["O", "18f", 0.0202, 0.8373, 0.9202], ["O", "18f", 0.0322, 0.2, 0.4158]], "relaxed_in": "r²SCAN+U (U = 1.7 eV on Mn and 1.4 eV on Ti)", "starting_structure": "a calculated one from the Materials Project"}, "values": {"conductivity_W_per_m_K": 1.8, "conductivity_by_axis_W_per_m_K": {"a": 2.0, "b": 2.0, "c": 1.5}, "isotopically_pure_conductivity_W_per_m_K": 1.8, "conductivity_in_100_nm_grains_W_per_m_K": 1.7, "conductivity_by_axis_within_one_100_nm_grain_W_per_m_K": {"a": 1.8, "b": 1.8, "c": 1.4}, "frequency_below_which_heat_is_carried_in_100_nm_grains_cm-1": {"50%": 96, "90%": 354}, "percent_of_heat_by_the_lowest_three_branches_in_100_nm_grains": 43, "lattice_thermal_diffusivity_mm2_per_s": 0.87, "isochoric_heat_capacity_MJ_per_m3_K": 2.1, "heat_carriers": {"median_free_path_nm": 3.9, "median_speed_km_per_s": 2.7, "median_lifetime_ps": 1.4, "percent_of_heat_capacity_that_carries_half_the_heat": 1.1}, "frequency_below_which_heat_is_carried_cm-1": {"50%": 75, "90%": 322}, "percent_of_heat_by_frequency_cm-1": {"0 to 50": 38, "50 to 100": 20, "100 to 150": 14, "150 to 200": 7, "200 to 250": 6, "250 to 300": 4, "300 to 350": 2, "350 to 400": 2, "400 to 450": 3, "over 450": 4}, "percent_of_heat_by_branch": {"1": 16, "2": 31, "3": 4, "4": 2, "5": 3, "6": 1, "7 to 105": 43}, "modes_that_carry_the_most_heat": [{"branch": 2, "at": "q = (1/5, 0, 0)", "equivalent_wavevectors": 6, "frequency_cm-1": 42, "speed_km_per_s": 4.5, "lifetime_ps": 12, "percent_of_heat": 11.5}, {"branch": 2, "at": "q = (1/5, 0, 1/3)", "equivalent_wavevectors": 6, "frequency_cm-1": 48, "speed_km_per_s": 4.2, "lifetime_ps": 7.4, "percent_of_heat": 5.0}, {"branch": 1, "at": "q = (1/5, 0, 0)", "equivalent_wavevectors": 6, "frequency_cm-1": 35, "speed_km_per_s": 3.5, "lifetime_ps": 7.4, "percent_of_heat": 4.2}, {"branch": 2, "at": "q = (0, 1/5, 1/3)", "equivalent_wavevectors": 6, "frequency_cm-1": 44, "speed_km_per_s": 4.0, "lifetime_ps": 5.8, "percent_of_heat": 3.5}, {"branch": 1, "at": "q = (0, 1/5, 1/3)", "equivalent_wavevectors": 6, "frequency_cm-1": 41, "speed_km_per_s": 3.7, "lifetime_ps": 5.9, "percent_of_heat": 3.1}, {"branch": 1, "at": "q = (1/5, 0, 1/3)", "equivalent_wavevectors": 6, "frequency_cm-1": 42, "speed_km_per_s": 3.8, "lifetime_ps": 4.8, "percent_of_heat": 2.6}, {"branch": 2, "at": "q = (0, 0, 1/3)", "equivalent_wavevectors": 2, "frequency_cm-1": 22, "speed_km_per_s": 4.1, "lifetime_ps": 17, "percent_of_heat": 2.5}, {"branch": 1, "at": "q = (0, 0, 1/3)", "equivalent_wavevectors": 2, "frequency_cm-1": 22, "speed_km_per_s": 4.1, "lifetime_ps": 17, "percent_of_heat": 2.5}], "heat_capacity_weighted_anharmonic_linewidth_percent_of_frequency": 3.8, "cubic_forces_at_classical_thermal_displacements_percent_of_harmonic": 13, "four_phonon_percent_of_heat_carrying_phonons_scattering": 26, "tunnelling_percent_of_conductivity": 40}, "ground_state": {"method": "r²SCAN+U", "program": "dft", "energy_above_hull_meV_per_atom": 0, "magnetic_order": "ferromagnetic", "kind_of_order_is_decided_in_this_method": false}, "notes_on_the_results": {"notes": ["The conductivity would be 27% higher without four-phonon scattering, and unchanged in the relaxation-time approximation.", "Our own correction for the longest sound waves, which phono3py's mesh samples poorly, gives 9% of the conductivity.", "Tunnelling isn't calculated again for the mean values without four-phonon scattering, with one isotope of each element and in grains, but is held at 0.73 W/(m K).", "By the fitted force constants, the lowest optical mode at Γ is 69 cm⁻¹, moving the atoms mostly perpendicular to c, with 99% of its kinetic energy on O (37% on O4 and 30% on O3); and the lowest mode of the waves that double the cell, at q = (1/2, 0, 1/2), is 54 cm⁻¹, with 56% of its kinetic energy on O (17% on O1 and 16% on O3), 18% on P, 15% on Ti (11% on Ti2) and 11% on Mn.", "A separate calculation of its harmonic spectrum, by frozen waves, found no imaginary mode at its own wavevectors.", "The remaining notes are on the crystal's structure and ground state.", "The magnetic order is undecided, since the lowest states are too close to rank with confidence. The spins lie 8.6 Å or more apart and hardly couple, so they would be paramagnetic at all but the lowest temperatures.", "The gap depends on the order: in r²SCAN+U and on the same k-points, another state, with opposed spins and no net moment, has a gap that is 0.08 eV wider."]}, "run_times": {"this_property": ["Drawing of randomly displaced supercells: 3 s on 4 vCPUs (Intel Xeon).", "r²SCAN+U single point, 52 runs (spin-polarised): from 17 s (105 atoms, 2 k-points) to 94 s (175 atoms, 4 k-points) on 16 vCPUs, summing to 39 min.", "PBEsol+U single point (35 atoms, 3×3×3 k-mesh, spin-polarised): 11 s on 4 vCPUs (AMD EPYC).", "PBEsol+U single point (35 atoms, 98 k-points, spin-polarised): 20 s on 16 vCPUs (AMD EPYC).", "PBEsol+U relaxation (35 atoms, 3×3×3 k-mesh, spin-polarised, 6 steps): 18 s on 16 vCPUs (AMD EPYC).", "PBEsol+U single point with band energies, 2 runs (35 atoms, 98 k-points, spin-polarised): 18 s (bands at 11 k-points) and 33 s (bands at 45 k-points) on 16 vCPUs (AMD EPYC).", "PBEsol+U DFPT permittivity and Born charges with their ground state (35 atoms, 50 k-points, 144-point k-mesh for the field's response in a reduced basis, spin-polarised): 8.7 min on 16 vCPUs (AMD EPYC).", "phono3py and FourPhonon, phonon Boltzmann transport with three-phonon scattering and randomly sampled four-phonon processes, after a fit of force constants to given forces (35 atoms, 225 three-phonon q-points): 10 min on 16 vCPUs (AMD EPYC).", "Together these used 16 vCPU-hours."]}}